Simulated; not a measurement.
{"formula": "La3Mo4O16F", "space_group": "P-1", "property": "large polarons", "method": {"name": "r²SCAN, by Fröhlich's model and Feynman's solution of it, from the band masses, the Born charges and the vibrations at Γ", "program": "dft", "known_error": "In our tests on six simple semiconductors and halides, the electrons' coupling lay within 20% of the value that follows from measurements in five (listed by Devreese, arXiv:cond-mat/0004497) and was half of it in CuCl (whose measured phonon we took from memory), and holes, edges of d or f bands and compounds of Pb, Bi or Po weren't tested."}, "notes": ["Masses are in electron masses, at the polar phonons' energy from each band edge, and α is the Fröhlich coupling. The model leaves out short-range forces, which can trap a carrier whatever its α.", "Here k is in the reciprocal vectors of the cell that is given.", "The remaining notes are on the crystal's structure and ground state.", "In a wide-gap oxide of Ti, V, Nb, Ta, Mo or W, the gap in r²SCAN is typically 0 to 15% below the measured edge of absorption, by our tests."], "caution": "Some of these results are doubtful; see the notes after them.", "structure": {"cell": {"a": 7.255, "b": 7.461, "c": 14.74, "alpha": 102.36, "beta": 101.33, "gamma": 100.24}, "sites": [["La", "2i", 0.1085, 0.1643, 0.2389], ["La", "2i", 0.2162, 0.7206, 0.3774], ["La", "2i", 0.2797, 0.6555, 0.1052], ["Mo", "2i", 0.1603, 0.4255, 0.8309], ["Mo", "2i", 0.2286, 0.2598, 0.4883], ["Mo", "2i", 0.3089, 0.0918, 0.015], ["Mo", "2i", 0.4003, 0.9246, 0.6715], ["O", "2i", 0.0291, 0.7859, 0.2139], ["O", "2i", 0.0697, 0.2275, 0.5616], ["O", "2i", 0.0915, 0.5448, 0.9321], ["O", "2i", 0.1249, 0.543, 0.7412], ["O", "2i", 0.1429, 0.9613, 0.9081], ["O", "2i", 0.164, 0.4168, 0.4186], ["O", "2i", 0.191, 0.9176, 0.7151], ["O", "2i", 0.2086, 0.0572, 0.3921], ["O", "2i", 0.24, 0.3051, 0.0436], ["O", "2i", 0.2631, 0.9957, 0.1141], ["O", "2i", 0.3346, 0.8928, 0.5466], ["O", "2i", 0.3951, 0.388, 0.8611], ["O", "2i", 0.4349, 0.8498, 0.2765], ["O", "2i", 0.4505, 0.8272, 0.0001], ["O", "2i", 0.4635, 0.3375, 0.5595], ["O", "2i", 0.4752, 0.2444, 0.3], ["F", "2i", 0.2317, 0.4854, 0.2309]], "relaxed_in": "r²SCAN", "starting_structure": "a calculated one from the Materials Project"}, "values": {"electron_frohlich_coupling": null, "electron_polaron_binding_meV": null, "electron_polaron_mass_m_e": null, "hole_frohlich_coupling": null, "hole_polaron_binding_meV": null, "hole_polaron_mass_m_e": null, "mean_longitudinal_polar_phonon_meV": 46}, "ground_state": {"method": "r²SCAN", "program": "dft", "energy_above_hull_meV_per_atom": 8, "magnetic_order": "none"}, "notes_on_the_results": {"notes": ["ε∞ is 3.65 and ε₀ is 12.8, and 1/ε∞ − 1/ε₀, as a mean over directions, is 0.196. The longitudinal polar modes that screen most lie between 21 and 120 meV. One mean stands for them only roughly.", "Electrons, at the zone-boundary point k = (0.5, −0.5, 0.5): the conductivity mass is 3.8, and α uses ⟨√m⟩² = 6.1. Summed over the polar modes, α is 8.95, and with a mean phonon of 46 meV the length √(ħ/2mω) is 3.7 Å. The polaron is bound by 523 meV, and its mass is 550. With the band's anisotropy, the coupling is taken to add to the polaron's mass as α = 10.48 would in a round band. By direction and band, the masses run from about 2.3 to 34 or more, so one mass stands for them only roughly. The polaron's binding and mass are unsure, since so strongly coupled a carrier may well trap itself and hop, which a large polaron's model doesn't describe. None of these numbers for the electrons counts as a value, since in r²SCAN another valley at a point near k = (0, 0, 0.48), or a flat stretch of the band, lies within 0.05 eV of their edge, and the model leaves that out.", "Holes, at the zone-boundary point k = (0.5, −0.5, 0): the conductivity mass is 4.4, and α uses ⟨√m⟩² = 7.6. Summed over the polar modes, α is 9.96, and with a mean phonon of 46 meV the length √(ħ/2mω) is 3.3 Å. The polaron is bound by 616 meV, and its mass is 1400. With the band's anisotropy, the coupling is taken to add to the polaron's mass as α = 12.40 would in a round band. By direction and band, the masses run from about 2.5 to 48 or more, so one mass stands for them only roughly. The polaron's binding and mass are unsure, since so strongly coupled a carrier may well trap itself and hop, which a large polaron's model doesn't describe. None of these numbers for the holes counts as a value, since in r²SCAN another valley at the zone-boundary point k = (0, 0.5, −0.5), or a flat stretch of the band, lies within 0.05 eV of their edge, and the model leaves that out."]}, "run_times": {"this_property": ["r²SCAN DFPT Γ-point phonons, permittivity and Born charges with their ground state (48 atoms, 18 k-points, further k-points of its own for the field's response): 5.0 min on 16 vCPUs (AMD EPYC).", "r²SCAN single point with band energies, 7 runs (48 atoms, 18 k-points): from 13 s (bands at 7 k-points) to 1.8 min (bands at 189 k-points) on 16 vCPUs (AMD EPYC), summing to 4.9 min.", "Together these used 2.6 vCPU-hours."]}}